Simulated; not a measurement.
{"series": "Ru(C2H5)(CO)* → Ru(CO)* + C2H5*, on the clean faces of conductors", "what_changes": "the face", "about": "These values are gathered from the members' own records, and the series may have further members that aren't given here. A pair of members is compared in the methods that have both. The methods disagree on it if two put it in opposite orders, each by more than any stated margin, and it's otherwise too close to tell if one is within that margin. Signs are counted likewise. A percentage is null where the mean size is within the margin. Agreement between methods doesn't show that they're right.", "quantities": [{"quantity": "the reaction's energy, in eV", "methods_and_checks": ["Plane-wave PAW DFT. rev-vdW-DF2 made the structures and vibrations, from starts that learned potentials proposed, and r²SCAN+rVV10, optB88-vdW and RPBE are single points on those structures. optB88-vdW is close kin to rev-vdW-DF2, so their agreement shows little, and RPBE has no dispersion, so it binds large fragments too weakly. A star marks what is adsorbed. Each fragment is alone in its cell on a clean face, where a film that grows is crowded and rough. Energies are electronic, with no zero-point energy unless they say so. Against 9 binding energies of H, O and small molecules on Ru, Rh and Ir, derived from measurements, the mean absolute error was 0.33 eV (29% of the mean size) in rev-vdW-DF2, 0.49 (43%) in r²SCAN+rVV10, 0.33 (29%) in optB88-vdW and 0.29 (25%) in RPBE. In rev-vdW-DF2, all of them were too strong. RPBE's error is mostly that of NH₃ and two alkanes, which it binds too weakly or not at all. In rev-vdW-DF2, 7 differences between them of over 0.2 eV (0.61 on average) were 25% off, and 100% had the right sign. So rev-vdW-DF2 missed our pass mark (0.2 eV and 25%, with differences under 50% off and 85% right in sign). Trends between faces are barely tested. No measured case had a halogen, a precursor or a large ligand, or was on Mo or a compound. In all 26 whole reactions that were checked against tabulated enthalpies (of metal halides, carbonyls and RuO₄), all four methods put the way from the gaseous precursor to the film too far uphill, by a mean 1.6 to 1.9 eV a molecule (47% to 57% of the mean size). Their spread doesn't show this error, and how it's shared among the steps is unknown."], "members": [{"member": "Ru(0001)", "rev-vdW-DF2": 0.2, "r²SCAN+rVV10": 0.22, "optB88-vdW": 0.23, "RPBE": 0.33}, {"member": "Ru(10-11)", "rev-vdW-DF2": -0.14, "r²SCAN+rVV10": -0.17, "optB88-vdW": -0.1, "RPBE": 0.04}, {"member": "Ru(10-15)", "rev-vdW-DF2": -0.13, "r²SCAN+rVV10": -0.12, "optB88-vdW": -0.12, "RPBE": -0.16}], "agreement": {"margin": 0.05, "all methods but RPBE": {"on_each_member's_sign": {"agree": 3, "disagree": 0}, "on_each_pair's_order": {"agree": 2, "disagree": 0, "too_close_to_tell": 1}}, "all methods": {"on_each_member's_sign": {"agree": 2, "disagree": 0, "too_close_to_tell": 1}, "on_each_pair's_order": {"agree": 2, "disagree": 0, "too_close_to_tell": 1}}, "r²SCAN+rVV10 against rev-vdW-DF2": {"on_each_member's_sign": {"agree": 3, "disagree": 0}, "on_each_pair's_order": {"agree": 2, "disagree": 0, "too_close_to_tell": 1}, "mean_difference": 0.0, "mean_absolute_difference_as_percent_of_the_mean_size": 12.8, "mean_absolute_difference_in_changes_between_members_as_percent_of_their_mean_size": 14.7}, "optB88-vdW against rev-vdW-DF2": {"on_each_member's_sign": {"agree": 3, "disagree": 0}, "on_each_pair's_order": {"agree": 2, "disagree": 0, "too_close_to_tell": 1}, "mean_difference": 0.0267, "mean_absolute_difference_as_percent_of_the_mean_size": 17.0, "mean_absolute_difference_in_changes_between_members_as_percent_of_their_mean_size": 8.8}, "RPBE against rev-vdW-DF2": {"on_each_member's_sign": {"agree": 2, "disagree": 0, "too_close_to_tell": 1}, "on_each_pair's_order": {"agree": 2, "disagree": 0, "too_close_to_tell": 1}, "mean_difference": 0.0933, "mean_absolute_difference_as_percent_of_the_mean_size": 72.3, "mean_absolute_difference_in_changes_between_members_as_percent_of_their_mean_size": 61.8}}}, {"quantity": "the barrier, as the rise from the reactants to the highest of them, the top and the products, in eV", "methods_and_checks": ["Plane-wave PAW DFT. rev-vdW-DF2 made the structures and vibrations, from starts that learned potentials proposed, and r²SCAN+rVV10, optB88-vdW and RPBE are single points on those structures. optB88-vdW is close kin to rev-vdW-DF2, so their agreement shows little, and RPBE has no dispersion, so it binds large fragments too weakly. A star marks what is adsorbed. Each fragment is alone in its cell on a clean face, where a film that grows is crowded and rough. Energies are electronic, with no zero-point energy unless they say so. Against 15 barriers of small molecules on Ru, Rh, Ir and NiAl, derived from measurements (three are those of functionals that match molecular beams, one of them RPBE), the mean absolute error was 0.41 eV (46% of the mean size) in rev-vdW-DF2, 0.50 (55%) in r²SCAN+rVV10, 0.35 (39%) in optB88-vdW and 0.16 (18%) in RPBE. On average rev-vdW-DF2 put the 7 from the gas 0.56 eV (77%) too low, the 5 splittings on the surface 0.29 eV (31%) too low and the 3 recombinations 0.28 eV (22%) too high. In rev-vdW-DF2, 29 differences between them of over 0.2 eV (0.87 on average) were 58% off, and 86% had the right sign. So rev-vdW-DF2 missed our pass mark (0.2 eV and 25%, with differences under 50% off and 85% right in sign). RPBE met it. Trends between faces are barely tested. No measured case had a halogen, a precursor or a large ligand, or was on Mo or a silicide. In all 26 whole reactions that were checked against tabulated enthalpies (of metal halides, carbonyls and RuO₄), all four methods put the way from the gaseous precursor to the film too far uphill, by a mean 1.6 to 1.9 eV a molecule (47% to 57% of the mean size). Their spread doesn't show this error, and how it's shared among the steps is unknown."], "members": [{"member": "Ru(0001)", "r²SCAN+rVV10": 0.6, "optB88-vdW": 0.54, "RPBE": 0.7}, {"member": "Ru(10-11)", "rev-vdW-DF2": 0.22, "r²SCAN+rVV10": 0.21, "optB88-vdW": 0.19, "RPBE": 0.41}, {"member": "Ru(10-15)", "rev-vdW-DF2": 0.32, "r²SCAN+rVV10": 0.34, "optB88-vdW": 0.25, "RPBE": 0.31}]}]}